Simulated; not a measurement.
{"formula": "CuAl3As2Se2", "space_group": "P-4m2", "property": "Seebeck coefficient against doping and temperature", "of": {"carriers": "holes"}, "method": {"name": "Boltzmann equation at a constant relaxation time, on HSE06's bands with spin–orbit coupling, as our own script fitted them to its levels and r²SCAN's", "program": "The DFT code and BoltzTraP2 26.3.1", "known_error": "In our only tests with gaps over 1 eV in r²SCAN, on three oxides and TiCoSb, whose gaps reach 2.2 eV, it fell short of all 14 measured coefficients, typically by a third. Our checks add no k-points between the lines that a note describes, so a value can occasionally be off by several times what they show, above all where many bands cross near an edge, as in a supercell."}, "notes": ["Each mass is that of one parabolic band with as many holes and the same conductivity or Seebeck coefficient.", "The values without an axis are for grains of all orientations side by side.", "While one sign of carrier conducts, the coefficient depends on how the relaxation time changes with energy, and not on its length. The second set of values has scattering in proportion to the density of states, which in doped crystals missed measurements by more, nearly always falling short, and sometimes had the wrong sign.", "The highest power factor is sought among the dopings of 10¹⁷ to 10²¹ per cm³ that give the coefficient the carriers' own sign, and leave the Fermi level within 0.5 eV of the gap.", "Doping only moves the Fermi level in the static crystal's bands, which is crude at 10²¹ per cm³. Phonon drag and polarons are left out, and whether the crystal can be so doped or so heated isn't calculated.", "The remaining notes are on the crystal's structure and ground state.", "r²SCAN puts Cu's and Ag's filled d levels too high, so such a compound's gap is typically 0.6 to 1.1 eV too narrow, and can close."], "structure": {"cell": {"a": 3.972, "c": 11.271}, "sites": [["Cu", "1a", 0, 0, 0], ["Al", "1d", 0, 0, 0.5], ["Al", "2f", 0.5, 0.5, 0.2469], ["As", "2g", 0, 0.5, 0.3728], ["Se", "2g", 0, 0.5, 0.8779]], "relaxed_in": "r²SCAN", "starting_structure": "a calculated one, made by putting other elements into a structure from the Materials Project or the Crystallography Open Database and relaxing it with the learned potential PET-OMat"}, "values": {"net_doping_per_cm3": [1e+18, 1e+19, 1e+20, 1e+21], "seebeck_coefficient_microvolt_per_K": {"300 K": [510, 321, 166, 59], "600 K": [648, 451, 263, 112], "900 K": [716, 518, 323, 150]}, "seebeck_coefficient_with_scattering_by_density_of_states_microvolt_per_K": {"300 K": [380, 194, 73, 25], "600 K": [527, 331, 156, 59], "900 K": [613, 416, 228, 94]}, "seebeck_coefficient_by_axis_microvolt_per_K": {"a": {"300 K": [511, 323, 172, 67], "600 K": [658, 461, 274, 118], "900 K": [724, 526, 331, 153]}, "c": {"300 K": [504, 312, 142, -5], "600 K": [602, 405, 213, 58], "900 K": [667, 470, 276, 122]}}, "conductivity_over_relaxation_time_1e18_per_ohm_m_s": {"300 K": [0.039, 0.38, 3.5, 23], "600 K": [0.03, 0.3, 2.8, 22], "900 K": [0.025, 0.25, 2.4, 21]}, "conductivity_over_relaxation_time_by_axis_1e18_per_ohm_m_s": {"a": {"300 K": [0.045, 0.44, 4.1, 31], "600 K": [0.037, 0.36, 3.5, 30], "900 K": [0.032, 0.32, 3.1, 28]}, "c": {"300 K": [0.026, 0.25, 2.3, 7.4], "600 K": [0.016, 0.16, 1.4, 6.6], "900 K": [0.011, 0.11, 0.99, 6.2]}}, "undoped_seebeck_coefficient_microvolt_per_K": {"900 K": -531}, "undoped_seebeck_coefficient_with_scattering_by_density_of_states_microvolt_per_K": {"900 K": -853}, "undoped_seebeck_coefficient_by_axis_microvolt_per_K": {"a": {"900 K": -516}, "c": {"900 K": -614}}, "undoped_conductivity_over_relaxation_time_1e18_per_ohm_m_s": {"900 K": 4.4e-05}, "undoped_conductivity_over_relaxation_time_by_axis_1e18_per_ohm_m_s": {"a": {"900 K": 5.6e-05}, "c": {"900 K": 2e-05}}, "undoped_carriers_of_each_sign_per_cm3": {"900 K": 500000000000000.0}, "fermi_level_below_the_valence_band_top_eV": {"300 K": [-0.07, -0.01, 0.07, 0.2], "600 K": [-0.23, -0.11, 0.01, 0.19], "900 K": [-0.43, -0.25, -0.06, 0.16]}, "conductivity_mass_in_electron_masses": {"300 K": [0.73, 0.75, 0.82, 1.2], "600 K": [0.95, 0.95, 0.99, 1.3], "900 K": [1.1, 1.1, 1.2, 1.4]}, "seebeck_mass_in_electron_masses": {"300 K": [1.1, 1.2, 1.5, 2.0], "600 K": [1.7, 1.7, 1.8, 2.1], "900 K": [1.9, 1.9, 1.9, 2.0]}, "highest_power_factor_over_relaxation_time_1e10_W_per_m_K2_s": {"300 K": 11, "600 K": 28, "900 K": 46}, "doping_at_that_power_factor_per_cm3": {"300 K": 3e+20, "600 K": 6e+20, "900 K": 1e+21}, "seebeck_coefficient_at_that_power_factor_microvolt_per_K": {"300 K": 113, "600 K": 137, "900 K": 152}, "gap_of_these_bands_eV": 1.97}, "ground_state": {"method": "r²SCAN", "program": "dft", "energy_above_hull_meV_per_atom": 10, "magnetic_order": "none"}, "notes_on_the_results": {"notes": ["The bands are r²SCAN's, corrected by a fit to HSE06's own levels at 54 k-points. Near the edges the fit misses a point that is left out of it by about 8 meV, on average.", "The bands have a gap of 1.97 eV, against a gap of 1.37 eV in r²SCAN with spin–orbit coupling.", "Within 0.3 eV of their top, the valence bands have maxima at Γ (one valley) and at Γ (one valley, 0.07 eV lower).", "The sums count the calculated bands' states within 1.2 eV of the band edges, with BoltzTraP2's limit on the Fermi function's argument (fd._FD_XMAX) set to 60. For the second set, our script finds the mean squared velocity at each energy in bins of 0.005 meV, on up to eight randomly shifted k-meshes.", "BoltzTraP2 interpolated the bands from 626 k-points that symmetry leaves distinct, and misses further points near the edges by about 1 meV. The crystal's lattice planes lie up to 11.3 Å apart, so each k-point near a band edge was put on a line of 16 across the zone, at right angles to those planes. As a check, the sums were repeated with lines of half as many, and with a Fourier series that is smoother from one line to the next, each time with other random shifts. That changes the given tables of Seebeck coefficients and conductivities by 1% or less, with a coefficient's size taken as at least 86 μV/K and at most 500.", "The undoped values hang on the gap, and the coefficient above all on the assumption that electrons and holes have the same relaxation time. At 900 K they hold only for a perfect crystal, since a real one's defects can outnumber so few carriers. At 300 and 600 K so few carriers cross the gap that they aren't given."]}, "run_times": {"this_property": ["r²SCAN+SOC single point with band energies, 7 runs (8 atoms, 50 k-points): from 14 s (bands at 33 k-points) to 3.2 min (bands at 114 k-points) on 16 vCPUs, summing to 10 min.", "r²SCAN+SOC single point with band energies, 3 runs (8 atoms, 50 k-points): from 19 s (bands at 3 k-points) to 20 s (bands at 4 k-points) on 4 vCPUs (AMD EPYC), summing to 58 s.", "Gaussian-process model of a hybrid's correction to the bands, 3 runs: 2 s each on 4 vCPUs (AMD EPYC), summing to 6 s.", "HSE06+SOC single point with band energies, 2 runs (8 atoms, 18 k-points, light settings): 2.7 min (bands at 20 k-points) and 2.9 min (bands at 28 k-points) on 16 vCPUs (AMD EPYC).", "BoltzTraP2, band interpolation and Boltzmann transport, 3 runs (8 atoms, 12 bands): from 28 s to 36 s (both of those: 626 irreducible k-points) on 4 vCPUs (AMD EPYC), summing to 94 s.", "BoltzTraP2, band interpolation and search for valleys (8 atoms, 12 bands, 175 irreducible k-points): 11 s on 4 vCPUs (AMD EPYC).", "Together these used 4.4 vCPU-hours."]}}